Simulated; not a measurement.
{"material": "amorphous Ge₄₃Se₂₀Te₂₀S₁₇", "family": "infrared chalcogenide glasses", "design": {"base": "Ge", "second": "Te", "second_percent": 20, "third": "S", "third_percent": 17, "fourth": "Se", "fourth_percent": 20}, "nominal_atomic_percent": {"Ge": 43.0, "S": 17.0, "Se": 20.0, "Te": 20.0}, "method": "One cell of this glass, which learned potentials quenched from the melt and DFT then relaxed. One cell's values scatter about the glass's. The melts were cooled under a load, which was chosen to bring six trial glasses near their measured densities. So fast a quench leaves more disorder than a real glass has, and the composition may really crystallise or unmix. VASP then calculated the cells in r²SCAN+rVV10 at one k-point, without spin. A cell counts as relaxed if no force is over 0.15 eV/Å. A learned potential proposes how the ions follow a strain or a field, and directions in which it slides are pinned. That can leave one cell's modulus a fifth too high. The moduli are Voigt's averages, an upper bound. Neighbours are counted within 0.4 Å of the sum of their covalent radii but not across four-membered rings, and their means are over the atoms. The mean bond length averages each kind of bond's median. The formation energy is from the elements' crystals and molecules, whose runs had their own cutoff and k-meshes, with no correction. The electrons' responses are plain r²SCAN's. The spectrum is of independent electrons on a finer mesh, with the empty bands raised by HSE06's shift. Tauc's line is fitted where α is 100,000 to 400,000 per cm. The index is at 1550 nm, from that spectrum alone. The index leaves out the defects' absorption, below the Tauc gap or under 0.25 eV in r²SCAN. A nearly gapless cell's index can be a fifth from the others'.", "check_against_measurements": {"summary": "Against measurements on chalcogenide films and glasses, this method's mean error, and its root-mean-square error in a change, were: density 3% low and 4% (32 cases, and 1 with no value); Young's modulus 14% low and 20% (32 cases); index 7% high and 11% (18 cases); dielectric constant κ 4% high and 24% (8 cases, and 2 with no value); Tauc gap 22% low and 29% (27 cases). Over amorphous materials of all sorts, they were 1% high and 2% for 50 bond lengths, and 1% high and 13% for 53 coordination numbers. Between like materials the Tauc gap did no better than predicting no change. There were too few cases to judge dielectric constant κ. No formation energy or thermal conductivity was compared.", "properties": {"density": {"bar": "met", "least_change_taken_as_resolved": "10%"}, "Young's modulus": {"bar": "missed, with an error in a change of 20%, against a bar of 13% and 44% for predicting no change", "least_change_taken_as_resolved": "22%"}, "refractive index": {"bar": "missed, with an error in a change of 11%, against a bar of 3.5% and 22% for predicting no change", "least_change_taken_as_resolved": "13%"}, "mean bond length": {"bar": "missed, with an error in a change of 2.7% among films, against a bar of 2% and 22% for predicting no change", "least_change_taken_as_resolved": "4%"}, "mean coordination number": {"bar": "missed, with an error in a change of 13% (15% among films), against a bar of 10% and 69% for predicting no change", "least_change_taken_as_resolved": "17%"}}, "failed": {"Tauc gap, between like materials": "an error in a change of 29%, against a bar of 9% and 24% for predicting no change"}}, "atoms_in_the_cell": {"Ge": 43, "S": 17, "Se": 20, "Te": 20}, "density_g_per_cm3": 4.551, "youngs_modulus_gpa": 25.37, "mean_coordination": 2.82, "mean_bond_length_angstrom": 2.482, "formation_energy_ev_per_atom": -0.107, "static_dielectric_constant": 17.221, "refractive_index": 3.47, "tauc_gap_ev": 0.946, "bulk_modulus_gpa": 21.108, "shear_modulus_gpa": 9.76, "electronic_dielectric_constant": 10.105, "hse06_gap_between_levels_at_gamma_ev": 0.901, "failures": [], "structure_from_the_learned_potential": {"cubic_cell_side_angstrom": 14.197, "positions_angstrom": {"Ge": [[9.678, 0.629, 2.899], [12.025, 0.189, 0.703], [12.328, 4.778, 7.016], [6.119, 0.329, 1.922], [3.147, 8.466, 3.048], [10.73, 7.99, 6.615], [11.78, 13.581, 11.452], [7.847, 6.075, 0.842], [13.058, 12.348, 7.925], [6.688, 8.12, 4.023], [2.626, 11.714, 7.231], [5.764, 5.708, 3.675], [1.809, 3.186, 8.144], [8.443, 5.066, 5.618], [7.115, 13.532, 5.68], [12.831, 10.134, 13.289], [12.646, 6.841, 12.149], [5.048, 0.137, 13.815], [0.147, 1.955, 11.006], [8.917, 3.105, 9.882], [9.587, 11.252, 9.464], [4.848, 0.351, 6.711], [13.261, 2.5, 3.359], [5.18, 10.564, 1.109], [8.637, 8.127, 12.58], [13.7, 6.145, 8.769], [0.904, 10.561, 1.669], [2.477, 8.11, 13.898], [12.97, 10.421, 4.81], [6.344, 9.288, 10.055], [10.759, 7.35, 13.603], [1.392, 0.497, 5.871], [10.658, 6.442, 3.084], [6.018, 10.608, 7.998], [4.883, 3.269, 11.826], [6.701, 10.929, 11.866], [1.982, 4.312, 1.815], [2.651, 1.84, 1.71], [11.015, 3.292, 11.566], [5.683, 2.695, 8.14], [3.484, 7.888, 8.534], [0.125, 5.088, 12.641], [0.031, 8.596, 7.897]], "S": [[1.099, 8.276, 1.696], [11.851, 6.486, 10.103], [12.395, 2.591, 9.884], [13.865, 13.964, 11.874], [13.242, 11.15, 2.698], [2.785, 2.343, 6.184], [3.356, 13.287, 5.451], [13.93, 8.651, 12.037], [9.545, 4.527, 3.783], [0.388, 11.399, 13.868], [4.486, 8.217, 1.067], [2.982, 1.062, 13.83], [12.128, 6.424, 5.485], [11.347, 2.151, 2.095], [4.746, 7.783, 10.406], [10.539, 13.045, 1.939], [7.107, 6.563, 13.006]], "Se": [[8.465, 7.892, 2.254], [8.034, 1.668, 1.504], [12.464, 10.103, 8.541], [12.785, 12.658, 5.606], [11.644, 9.003, 0.858], [2.24, 5.517, 13.882], [1.796, 9.396, 9.291], [13.717, 2.942, 13.284], [10.823, 9.461, 4.644], [7.907, 12.592, 10.753], [6.201, 4.61, 1.582], [13.913, 4.641, 2.519], [6.307, 4.098, 5.421], [7.909, 10.084, 13.737], [6.374, 1.319, 12.294], [11.08, 11.4, 12.266], [0.638, 9.16, 5.584], [10.158, 5.303, 0.5], [4.576, 1.742, 3.103], [8.15, 7.42, 5.965]], "Te": [[10.173, 0.912, 12.78], [1.447, 5.442, 10.458], [2.904, 5.699, 7.297], [4.685, 12.674, 8.827], [1.039, 13.561, 8.629], [4.596, 9.077, 6.477], [3.638, 1.9, 9.784], [3.103, 5.604, 3.79], [6.808, 12.407, 3.266], [8.217, 11.242, 6.803], [9.235, 0.896, 5.468], [6.674, 4.532, 10.069], [8.697, 8.204, 9.984], [7.805, 1.077, 8.669], [4.409, 11.852, 12.85], [11.028, 13.697, 8.9], [3.057, 11.602, 2.542], [0.671, 0.489, 2.757], [12.881, 2.416, 5.948], [9.776, 4.805, 7.901]]}}, "structure_relaxed_by_dft": {"cubic_cell_side_angstrom": 14.171, "positions_angstrom": {"Ge": [[9.6, 0.697, 2.92], [11.931, 0.079, 0.759], [12.214, 4.646, 7.127], [6.091, 0.313, 1.863], [3.16, 8.445, 3.095], [10.709, 8.033, 6.593], [11.771, 13.523, 11.438], [7.912, 6.026, 0.892], [13.057, 12.347, 7.887], [6.709, 8.199, 3.944], [2.692, 11.673, 7.13], [5.729, 5.783, 3.666], [1.713, 3.276, 7.923], [8.346, 5.08, 5.665], [7.063, 13.465, 5.658], [12.881, 10.087, 13.25], [12.655, 6.791, 12.112], [4.997, 0.09, 13.782], [0.14, 1.952, 10.983], [8.766, 3.07, 9.931], [9.643, 11.273, 9.48], [4.892, 0.305, 6.764], [13.179, 2.405, 3.351], [5.196, 10.458, 1.116], [8.679, 8.057, 12.592], [13.866, 6.058, 8.706], [0.924, 10.569, 1.681], [2.457, 8.124, 13.891], [12.976, 10.459, 4.758], [6.435, 9.262, 10.035], [10.801, 7.3, 13.603], [1.409, 0.528, 5.804], [10.75, 6.357, 3.254], [6.127, 10.583, 7.971], [4.642, 3.152, 11.78], [6.782, 10.9, 11.84], [1.928, 4.264, 1.826], [2.617, 1.806, 1.696], [11.019, 3.285, 11.567], [5.575, 2.752, 8.076], [3.465, 8.042, 8.575], [0.151, 5.047, 12.625], [0.149, 8.611, 7.865]], "S": [[1.103, 8.287, 1.756], [11.914, 6.376, 10.079], [12.343, 2.554, 9.844], [13.872, 13.887, 11.795], [13.219, 11.222, 2.636], [2.66, 2.5, 5.978], [3.421, 13.346, 5.398], [13.97, 8.604, 11.986], [9.469, 4.487, 3.849], [0.477, 11.356, 13.814], [4.482, 8.147, 1.068], [2.908, 0.945, 13.806], [12.029, 6.361, 5.542], [11.28, 2.135, 2.031], [4.768, 7.831, 10.409], [10.474, 13.006, 2.108], [7.148, 6.497, 13.029]], "Se": [[8.528, 7.871, 2.267], [8.006, 1.584, 1.328], [12.461, 10.093, 8.428], [12.767, 12.692, 5.558], [11.7, 8.985, 0.864], [2.231, 5.508, 13.895], [1.862, 9.67, 9.256], [13.642, 2.92, 13.294], [10.851, 9.462, 4.56], [7.974, 12.614, 10.78], [6.23, 4.595, 1.649], [13.856, 4.587, 2.606], [6.148, 4.248, 5.497], [7.926, 10.03, 13.729], [6.254, 1.299, 12.223], [11.083, 11.337, 12.284], [0.685, 9.21, 5.485], [10.204, 5.24, 0.523], [4.572, 1.756, 3.053], [8.128, 7.465, 5.919]], "Te": [[10.159, 0.87, 12.787], [1.573, 5.371, 10.525], [2.689, 5.966, 7.231], [4.709, 12.608, 8.812], [1.112, 13.546, 8.59], [4.671, 9.074, 6.473], [3.5, 1.81, 9.606], [3.057, 5.63, 3.78], [6.773, 12.37, 3.228], [8.325, 11.266, 6.783], [8.976, 1.08, 5.485], [6.489, 4.465, 10.178], [8.778, 8.139, 10.015], [7.716, 1.096, 8.556], [4.455, 11.737, 12.844], [10.988, 13.689, 8.904], [3.104, 11.569, 2.576], [0.612, 0.433, 2.704], [12.775, 2.306, 5.88], [9.569, 4.816, 7.956]]}}, "run_times": ["melt and quench on a learned NEP in LAMMPS, and an anneal on PET-MAD-S 1.6, 6 runs (100 atoms): 1,062 to 1,440 s each on 4 vCPUs (AMD EPYC).", "r²SCAN+rVV10 relaxation in VASP, 6 runs (100 atoms): 547 to 1,139 s each on 16 vCPUs (AMD EPYC, Intel Xeon).", "r²SCAN response to a field in VASP, 4 runs (100 atoms): 1,588 to 3,705 s each on 16 vCPUs (AMD EPYC, Intel Xeon).", "r²SCAN+rVV10 force constants in VASP, 4 runs (100 atoms): 409 to 715 s each on 16 vCPUs (AMD EPYC, Intel Xeon).", "r²SCAN+rVV10 elastic constants in VASP, 6 runs (100 atoms): 826 to 1,251 s each on 16 vCPUs (AMD EPYC, Intel Xeon).", "HSE06 levels in VASP, 4 runs (100 atoms): 188 to 462 s each on 16 vCPUs (AMD EPYC, Intel Xeon).", "r²SCAN optical spectrum in VASP, 4 runs (100 atoms): 416 to 670 s each on 16 vCPUs (AMD EPYC, Intel Xeon)."]}